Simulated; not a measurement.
{"formula": "Y2MgAu3Al4", "space_group": "P-4m2", "property": "relaxed structure and formation energy", "method": {"name": "r²SCAN", "program": "our DFT code", "known_error": "On alloys and other crystals with few anions or none in our tests, it missed measured formation enthalpies by 0.05 eV per atom and volumes by 1.5% on average. Its competing phases and elements may have used any of our builds. Put on one zero, their energies agreed within 0.13 meV per atom in nine of ten, but about one magnetic run in fifty ended in another state."}, "notes": ["A learned potential took the relaxation's first steps, and DFT finished it. No distortion of lower symmetry was looked for, except any that an order of spins or orbitals brings, so the crystal may be unstable against one.", "The values with spin–orbit coupling rest on a further run, with no atom moved. All the others leave it out. In our tests on six compounds, our DFT code and VASP differed by 0.01 eV per atom on average in the coupling's effect on the formation energy.", "The hull is built from a list of measured and predicted phases of these elements, in the same method. Most of those were relaxed by a learned potential and then loosely by DFT, which in a few left the potential's cell as it was.", "In our tests the cohesive energies of 22 transition metals missed by 0.4 eV per atom on average, and a compound carries its elements' errors in proportion.", "The states at the Fermi level are averaged over about 0.1 eV.", "A label such as Au1 counts that element's sites, in the structure's order.", "The formation energy is relative to hcp Y (ferromagnetic in r²SCAN, unlike the real metal; the moments lower that metal by about 40 meV per Y atom), hcp Mg, fcc Au and fcc Al.", "Our list of phases has no other structure of this formula, so none was compared."], "structure": {"cell": {"a": 4.213, "c": 11.155}, "sites": [["Y", "2g", 0, 0.5, 0.2562], ["Mg", "1a", 0, 0, 0], ["Au", "1b", 0.5, 0.5, 0], ["Au", "2g", 0, 0.5, 0.632], ["Al", "1c", 0.5, 0.5, 0.5], ["Al", "1d", 0, 0, 0.5], ["Al", "2g", 0, 0.5, 0.8525]], "relaxed_in": "r²SCAN", "before_relaxation": {"source": "a calculated one from the Alexandria database", "space_group": "P-4m2", "cell": {"a": 4.22, "c": 11.321}, "sites": [["Y", "2g", 0, 0.5, 0.2565], ["Mg", "1a", 0, 0, 0], ["Au", "1b", 0.5, 0.5, 0], ["Au", "2g", 0, 0.5, 0.6326], ["Al", "1c", 0.5, 0.5, 0.5], ["Al", "1d", 0, 0, 0.5], ["Al", "2g", 0, 0.5, 0.8517]]}}, "values": {"formation_energy_eV_per_atom": -0.689, "energy_above_hull_meV_per_atom": 46, "cohesive_energy_eV_per_atom": 4.15, "band_gap_eV": 0.0, "states_at_fermi_level_per_eV_per_atom": 0.42, "unenhanced_sommerfeld_coefficient_mJ_per_K2_per_mol_of_atoms": 0.99, "density_g_per_cm3": 7.56, "volume_Å3_per_atom": 19.8, "magnetic_order": "none", "formation_energy_with_spin_orbit_eV_per_atom": -0.719, "band_gap_with_spin_orbit_eV": 0.0, "states_at_fermi_level_with_spin_orbit_per_eV_per_atom": 0.41, "dimensions_of_bonding": 3, "is_polar": false, "nearest_neighbours_Å": {"Au–Al": 2.46, "Mg–Al": 2.67, "Y–Al": 3.22}, "neighbours": {"Y": "8 Al (4 at 3.22 and 4 at 3.44 Å), 6 Au (4 at 3.23 and 2 at 3.55 Å) and 2 Mg at 3.55 Å", "Mg": "4 Al at 2.67 Å, 4 Au at 2.98 Å and 4 Y at 3.55 Å [distorted cuboctahedron]", "Au1": "4 Al at 2.67 Å, 4 Mg at 2.98 Å and 4 Y at 3.55 Å [distorted cuboctahedron]", "Au2": "5 Al (1 at 2.46 and 4 at 2.57 Å) and 4 Y at 3.23 Å", "Al1 and Al2": "4 Au at 2.57 Å, 4 Al at 2.98 Å and 4 Y at 3.44 Å [distorted cuboctahedron]", "Al3": "3 Au (1 at 2.46 and 2 at 2.67 Å), 2 Mg at 2.67 Å and 4 Y at 3.22 Å"}, "lowest_mixture_of_other_formulas": [{"formula": "Y3Au4Al7", "space_group": "C2/m", "share_of_atoms": 0.7, "formation_energy_eV_per_atom": -0.75, "structure_is_from": "Alexandria"}, {"formula": "YAuAl", "space_group": "Pnma", "share_of_atoms": 0.15, "formation_energy_eV_per_atom": -0.885, "structure_is_from": "the Materials Project"}, {"formula": "Mg2Au", "space_group": "Pnma", "share_of_atoms": 0.15, "formation_energy_eV_per_atom": -0.512}], "energy_above_that_mixture_meV_per_atom": 46}, "notes_on_the_results": {"notes": ["No lower state came from starting with parallel or opposed spins."]}, "run_times": {"relaxation_and_ground_state": ["The learned potential PET-MAD, first guess at the structure, which DFT may not use (10 atoms): 14 s on 4 vCPUs (Intel Xeon).", "Our DFT code, r²SCAN single point, 8 runs (10 atoms): from 10 s (196 k-points, light settings) to 22 s (196 k-points, spin-polarised, light settings) on 4 vCPUs (AMD EPYC), summing to 2.1 min.", "Our DFT code, r²SCAN single point, 4 runs (20 atoms, spin-polarised, light settings): from 16 s (98 k-points) to 26 s (108 k-points) on 16 vCPUs (AMD EPYC), summing to 82 s.", "Our DFT code, r²SCAN relaxation, 2 runs (10 atoms, 5 steps): 9 s (196 k-points) and 11 s (432 k-points) on 16 vCPUs (AMD EPYC).", "Our DFT code, r²SCAN single point with band energies (10 atoms, 256 k-points, bands at 121 k-points): 11 s on 16 vCPUs (AMD EPYC).", "Our DFT code, r²SCAN single point with density of states (10 atoms, 147 k-points, 1,176-point k-mesh for the density of states): 9 s on 16 vCPUs (AMD EPYC).", "Our DFT code, r²SCAN+SOC single point with density of states (10 atoms, 147 k-points, 1,176-point k-mesh for the density of states): 28 s on 16 vCPUs (AMD EPYC).", "Together these used 49 vCPU-minutes."]}}